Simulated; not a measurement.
{"material": "amorphous SiO₂/largely crystalline HfO₂ with an oxide layer of 50% Ac and 50% Zr", "family": "dipole layers between amorphous silica and largely crystalline hafnia", "design": {"dopant": "Zr", "codopant": "Ac", "share": 50}, "added_cations_1e14_per_cm2": {"Ac": 3.63, "Zr": 3.63}, "method": "Learned potentials made this structure. NEP89 quenched the two films, and PET-MAD relaxed them, and then, with every mass set to 25 u, melted the middle of the stack at 5000 K, held it at 3200 K for 4.5 ps, cooled it to 1400 K in 9 ps and then to 100 K, and relaxed it. r²SCAN at 500 eV (PAW, Γ point, dipole correction) then relaxed it for up to 12 steps, towards 0.12 eV/Å. Atoms tagged 0 stayed where the potentials put them, and those tagged 2 moved as one body. The undoped stacks' and crystalline oxides' values were calculated beforehand in the DFT code, with the same PAW files. A threshold shift is the vacuum step of a blank, which is the same stack with a layer of HfO₂, less this stack's.", "check_against_measurements": "This method missed its check: for six elements, differences between mean shifts were 0.32 V off, where 0.25 was allowed and predicting no change gives 0.44. That supports a large change's direction, and not its size. The other quantities are unchecked. No measured shift was compared for Ac. No measured shift was compared for Zr.", "limits": "There is no silicon channel, gate metal or fixed charge, and the layer was put at the interface by hand. The potentials have no explicit long-range electrostatics. PET-MAD's energies favour large dipoles more than r²SCAN's do, so it probably exaggerates differences between layers. The slab's free faces can set its gap. The melt's height is fixed by an assumed volume for each oxide, which the added thickness mostly repeats.", "note": "This is one small glass. Its step scatters from glass to glass by 0.6 to 1.2 V, depending on the layer, so only the mean of many is a prediction. A state's shares are as the DFT code divides it among the atoms, and another division would give other shares.", "zero_of_the_shifts": "The blank only adds HfO₂ to HfO₂, which should shift nothing, yet its vacuum step lies 0.26 ± 0.05 V from that of the stack with no layer, for an unknown cause. So the zero of these shifts is unsure by about that much, and those from the blank were mostly more negative than the measured ones.", "threshold_shift_of_all_cells_V": {"mean": -0.488, "standard_error": 0.071, "cells": 126, "mean_from_the_stack_with_no_layer": -0.225}, "r2SCAN": {"vacuum_step_hafnia_less_silica_eV": -1.077, "slab_gap_eV": 4.253, "highest_filled_state_shares": {"O": 0.95, "Si": 0.0, "Hf": 0.02, "Zr": 0.02, "Ac": 0.01}, "lowest_empty_state_shares": {"O": 0.43, "Si": 0.0, "Hf": 0.55, "Zr": 0.0, "Ac": 0.02}, "threshold_shift_V": -0.604, "largest_force_left_eV_per_angstrom": 0.232, "dopants": {"Ac": {"effective_coordination_number": 5.83, "oxygen_bond_angstrom": 2.552, "share_of_its_oxygens_on_Si": 0.33, "share_of_its_oxygens_on_Hf": 0.67}, "Zr": {"effective_coordination_number": 5.19, "oxygen_bond_angstrom": 2.074, "share_of_its_oxygens_on_Si": 0.4, "share_of_its_oxygens_on_Hf": 0.65}}, "Si_O_Si_bridges": 42, "oxygens_on_one_Si": 12, "O_O_bonds": 0}, "structure_from_the_learned_potentials": {"cell_angstrom": [10.5, 10.5, 30.0], "elements": "O O Si O O Si O Si Si O O O Si O O O O O O O O O O Si O O O O O Si Si O Si Si O O O O Si O O O O Si Si O Si Si Si O O Si Si O Si O O O Si O O O Si O Si O O Si O O O Si O O Hf O O O Hf O Hf O O O O O O Hf O O Hf O O O O O Hf O Hf O Hf O Hf O Hf Hf O Hf Hf Hf O Hf O O Hf O O Hf O Hf O Hf O O O O O O O O Hf Hf O Hf O O O O Hf O Hf O O O Zr Zr O O Zr O O Ac O O O O Zr O O O O Ac Ac O O Ac", "tags": "1011100100000111101111000110011001011110001000101000001011010010000110101212212112111221121111211222112222122221212121221122122111121112222112121111111111111111111111", "positions_angstrom": [[6.846, 7.261, 11.723], [4.267, 9.809, 9.046], [0.289, 0.829, 14.973], [8.971, 7.041, 14.512], [7.932, 0.043, 16.41], [1.011, 0.326, 6.999], [6.202, 9.382, 7.126], [6.957, 0.084, 12.187], [4.406, 6.244, 7.468], [1.91, 1.123, 5.897], [3.037, 5.492, 7.858], [6.726, 3.792, 5.438], [10.164, 8.204, 6.886], [1.177, 7.814, 12.602], [7.23, 10.307, 13.818], [2.377, 8.371, 10.18], [8.743, 3.623, 11.628], [7.624, 4.59, 7.856], [0.908, 6.352, 10.41], [5.42, 10.163, 11.864], [0.136, 2.014, 13.835], [2.868, 0.278, 10.883], [8.337, 10.475, 8.116], [10.288, 6.881, 9.428], [7.386, 8.302, 9.165], [2.146, 4.031, 9.68], [7.973, 9.595, 11.396], [5.408, 3.419, 7.72], [9.9, 5.67, 8.422], [1.924, 7.282, 11.298], [3.841, 10.455, 12.174], [10.489, 1.35, 7.704], [3.357, 1.663, 6.424], [2.439, 4.45, 11.216], [8.288, 2.269, 6.784], [1.125, 4.004, 12.089], [3.696, 3.638, 11.869], [7.549, 2.12, 14.843], [7.724, 8.136, 10.719], [9.252, 4.658, 5.934], [2.946, 2.609, 7.705], [0.332, 9.541, 6.273], [1.857, 0.356, 14.987], [2.288, 4.052, 8.033], [7.985, 3.82, 6.466], [8.599, 2.178, 9.42], [7.802, 2.764, 10.715], [4.647, 9.438, 7.505], [2.746, 9.834, 9.568], [0.233, 6.815, 6.251], [1.908, 10.267, 8.223], [6.268, 4.406, 8.709], [8.918, 1.454, 8.023], [4.84, 5.424, 6.102], [0.835, 3.474, 13.632], [10.433, 8.205, 8.5], [2.971, 6.027, 11.589], [6.569, 3.729, 10.136], [7.622, 9.087, 7.78], [9.146, 7.276, 10.558], [4.16, 0.255, 6.652], [5.475, 5.844, 8.676], [6.96, 0.703, 15.238], [4.175, 7.852, 7.258], [10.364, 5.351, 6.889], [8.543, 8.26, 6.727], [1.026, 4.237, 7.032], [3.737, 2.873, 13.292], [4.912, 3.167, 14.309], [4.233, 2.712, 5.508], [7.15, 1.574, 11.634], [5.255, 3.833, 6.123], [8.358, 4.661, 16.163], [6.702, 0.806, 24.502], [6.428, 2.681, 20.217], [6.705, 4.306, 24.512], [1.451, 0.804, 24.502], [9.189, 7.939, 17.006], [2.746, 9.546, 24.133], [6.378, 8.277, 15.55], [6.899, 6.059, 20.463], [9.472, 2.554, 22.743], [5.759, 9.493, 18.705], [7.983, 4.318, 20.573], [0.261, 4.237, 20.739], [9.143, 7.806, 24.554], [6.75, 6.052, 22.55], [9.352, 4.042, 19.196], [4.163, 5.85, 15.655], [6.747, 9.556, 22.545], [2.441, 6.666, 16.692], [0.15, 0.871, 20.983], [3.142, 9.122, 20.076], [5.544, 7.634, 20.9], [6.751, 2.562, 22.548], [0.092, 9.786, 18.719], [5.012, 5.469, 17.485], [1.499, 6.05, 22.55], [2.749, 2.55, 24.136], [6.703, 7.807, 24.503], [6.919, 9.32, 20.37], [6.573, 5.852, 18.577], [7.998, 9.552, 24.128], [4.219, 9.548, 22.743], [0.085, 0.804, 23.028], [7.999, 2.552, 24.132], [5.44, 0.525, 15.74], [7.999, 6.053, 24.135], [2.747, 6.048, 24.138], [0.084, 7.803, 23.029], [3.892, 7.8, 24.56], [4.274, 0.299, 19.38], [3.897, 4.298, 24.562], [3.625, 0.058, 17.508], [5.333, 7.8, 23.032], [8.18, 7.676, 20.107], [4.221, 6.05, 22.749], [8.45, 8.702, 15.376], [1.45, 7.8, 24.505], [0.088, 4.303, 23.033], [5.457, 4.37, 20.866], [1.3, 9.75, 20.365], [9.143, 0.8, 24.553], [9.47, 9.554, 22.737], [1.244, 5.076, 16.561], [3.891, 0.795, 24.556], [1.501, 2.56, 22.549], [4.2, 7.434, 17.806], [7.965, 2.505, 18.757], [5.735, 0.716, 20.888], [4.878, 9.081, 16.784], [5.338, 4.302, 23.036], [8.229, 10.478, 19.598], [1.183, 2.445, 20.468], [2.542, 1.132, 19.996], [4.224, 2.552, 22.749], [1.497, 9.551, 22.546], [9.147, 4.301, 24.556], [5.333, 0.8, 23.03], [5.596, 3.694, 16.76], [9.981, 7.722, 18.875], [1.454, 4.303, 24.51], [0.446, 7.948, 20.782], [9.471, 6.053, 22.746], [6.806, 3.905, 15.166], [1.726, 8.898, 14.328], [10.323, 1.32, 16.415], [10.424, 4.647, 14.244], [9.224, 0.881, 18.091], [4.975, 2.176, 18.928], [2.384, 3.265, 14.197], [8.861, 5.691, 12.549], [9.67, 5.76, 18.328], [0.073, 2.429, 18.795], [0.999, 7.43, 15.49], [3.385, 8.406, 15.509], [9.97, 5.823, 16.037], [3.365, 5.034, 18.411], [3.379, 9.122, 12.956], [3.713, 1.278, 13.068], [10.116, 9.851, 14.57], [2.99, 6.684, 20.184], [3.67, 2.239, 16.464], [6.738, 5.306, 13.755], [1.435, 7.295, 18.388], [5.148, 7.05, 13.688]]}, "structure_after_r2SCAN": {"cell_angstrom": [10.5, 10.5, 30.0], "elements": "O O Si O O Si O Si Si O O O Si O O O O O O O O O O Si O O O O O Si Si O Si Si O O O O Si O O O O Si Si O Si Si Si O O Si Si O Si O O O Si O O O Si O Si O O Si O O O Si O O Hf O O O Hf O Hf O O O O O O Hf O O Hf O O O O O Hf O Hf O Hf O Hf O Hf Hf O Hf Hf Hf O Hf O O Hf O O Hf O Hf O Hf O O O O O O O O Hf Hf O Hf O O O O Hf O Hf O O O Zr Zr O O Zr O O Ac O O O O Zr O O O O Ac Ac O O Ac", "tags": "1011100100000111101111000110011001011110001000101000001011010010000110101212212112111221121111211222112222122221212121221122122111121112222112121111111111111111111111", "positions_angstrom": [[6.97, 7.336, 11.778], [4.267, 9.809, 9.046], [0.428, 0.848, 14.767], [9.159, 7.043, 14.621], [8.098, 0.17, 16.246], [1.011, 0.326, 6.999], [6.202, 9.382, 7.126], [7.048, 0.154, 12.088], [4.406, 6.244, 7.468], [1.91, 1.123, 5.897], [3.037, 5.492, 7.858], [6.726, 3.792, 5.438], [10.164, 8.204, 6.886], [1.272, 7.758, 12.58], [7.331, 10.38, 13.699], [2.368, 8.408, 10.15], [8.799, 3.78, 11.518], [7.624, 4.59, 7.856], [0.931, 6.354, 10.382], [5.529, 10.214, 11.705], [0.291, 2.016, 13.614], [2.915, 0.334, 10.867], [8.337, 10.475, 8.116], [10.288, 6.881, 9.428], [7.386, 8.302, 9.165], [2.168, 4.016, 9.672], [8.075, 9.682, 11.29], [5.408, 3.419, 7.72], [9.9, 5.67, 8.422], [1.981, 7.279, 11.239], [3.97, 10.512, 12.104], [10.489, 1.35, 7.704], [3.357, 1.663, 6.424], [2.532, 4.477, 11.179], [8.288, 2.269, 6.784], [1.22, 4.136, 12.096], [3.789, 3.66, 11.811], [7.713, 2.223, 14.673], [7.784, 8.191, 10.713], [9.252, 4.658, 5.934], [2.946, 2.609, 7.705], [0.332, 9.541, 6.273], [1.991, 0.383, 14.8], [2.288, 4.052, 8.033], [7.985, 3.82, 6.466], [8.599, 2.178, 9.42], [7.848, 2.849, 10.698], [4.647, 9.438, 7.505], [2.752, 9.872, 9.571], [0.233, 6.815, 6.251], [1.908, 10.267, 8.223], [6.268, 4.406, 8.709], [8.918, 1.454, 8.023], [4.84, 5.424, 6.102], [0.98, 3.486, 13.595], [10.433, 8.205, 8.5], [3.068, 6.054, 11.458], [6.56, 3.738, 10.129], [7.622, 9.087, 7.78], [9.192, 7.328, 10.551], [4.16, 0.255, 6.652], [5.475, 5.844, 8.676], [7.121, 0.806, 15.09], [4.175, 7.852, 7.258], [10.364, 5.351, 6.889], [8.543, 8.26, 6.727], [1.026, 4.237, 7.032], [3.932, 2.928, 13.253], [5.084, 3.323, 14.266], [4.233, 2.712, 5.508], [7.233, 1.673, 11.638], [5.255, 3.833, 6.123], [8.802, 4.46, 16.573], [6.962, 1.036, 24.318], [6.654, 2.872, 20.032], [6.965, 4.536, 24.328], [1.71, 1.034, 24.319], [9.362, 8.304, 16.99], [3.006, 9.777, 23.95], [6.532, 8.384, 15.48], [7.144, 6.22, 20.272], [9.732, 2.784, 22.559], [5.98, 9.701, 18.542], [8.177, 4.461, 20.206], [0.432, 4.441, 20.52], [9.403, 8.036, 24.371], [7.01, 6.283, 22.367], [9.479, 4.187, 18.745], [4.298, 5.951, 15.617], [7.006, 9.786, 22.361], [2.641, 6.861, 16.655], [0.344, 1.1, 20.795], [3.417, 9.36, 19.963], [5.795, 7.841, 20.72], [7.011, 2.793, 22.365], [0.521, 10.032, 18.5], [5.217, 5.704, 17.406], [1.758, 6.28, 22.367], [3.008, 2.78, 23.953], [6.962, 8.037, 24.32], [7.14, 9.454, 20.188], [6.836, 6.186, 18.364], [8.258, 9.783, 23.945], [4.478, 9.779, 22.559], [0.344, 1.034, 22.845], [8.259, 2.782, 23.949], [5.61, 0.676, 15.618], [8.259, 6.283, 23.952], [3.007, 6.278, 23.954], [0.344, 8.033, 22.846], [4.152, 8.03, 24.377], [4.5, 0.504, 19.258], [4.156, 4.529, 24.379], [3.824, 0.262, 17.407], [5.593, 8.031, 22.849], [8.427, 7.788, 20.092], [4.481, 6.281, 22.566], [8.599, 8.786, 15.315], [1.71, 8.03, 24.322], [0.347, 4.534, 22.849], [5.692, 4.598, 20.699], [1.582, 10.025, 20.186], [9.403, 1.031, 24.37], [9.73, 9.784, 22.554], [1.511, 5.189, 16.528], [4.151, 1.025, 24.372], [1.761, 2.79, 22.366], [4.397, 7.632, 17.714], [8.171, 2.443, 18.659], [6.056, 0.903, 20.694], [5.058, 9.283, 16.676], [5.598, 4.533, 22.853], [8.627, 10.22, 19.237], [1.339, 2.698, 20.247], [2.775, 1.393, 19.855], [4.483, 2.783, 22.566], [1.757, 9.781, 22.363], [9.406, 4.531, 24.373], [5.592, 1.031, 22.847], [5.888, 3.918, 16.75], [10.146, 8.024, 18.812], [1.714, 4.533, 24.327], [0.686, 8.234, 20.655], [9.731, 6.283, 22.563], [7.21, 3.986, 15.3], [1.895, 8.939, 14.236], [10.476, 1.411, 16.184], [10.541, 4.581, 14.318], [9.5, 0.946, 17.898], [5.175, 2.392, 18.791], [2.534, 3.274, 14.134], [9.142, 5.785, 12.565], [9.934, 6.06, 18.237], [0.28, 2.613, 18.543], [1.166, 7.495, 15.43], [3.551, 8.526, 15.427], [10.255, 5.887, 16.057], [3.609, 5.212, 18.361], [3.515, 9.158, 12.854], [3.96, 1.334, 13.01], [10.238, 9.88, 14.398], [3.169, 6.889, 20.106], [3.888, 2.492, 16.417], [7.073, 5.41, 13.982], [1.639, 7.519, 18.29], [5.309, 7.07, 13.677]]}, "run_times": ["melt and quench of 2 cells with the learned potential PET-MAD, 64 runs (166 atoms): 3,029 to 5,940 s each on 4 vCPUs (AMD EPYC, Intel Xeon).", "r²SCAN relaxation, 128 runs (166 atoms): 300 to 3,095 s each on 16 vCPUs (AMD EPYC, Intel Xeon).", "HSE06 single point, 4 runs (166 atoms): 790 to 1,558 s each on 16 vCPUs (AMD EPYC, Intel Xeon)."]}